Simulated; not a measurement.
{"formula": "Ga5P3Se3", "space_group": "Pmm2", "property": "point defect", "of": {"defect": "Mg on Ga's site", "site": ["Ga", "2g", 0, 0.3365, 0.0084]}, "method": {"name": "HSE06 supercell at one k-point, with the atoms held where r²SCAN left them after a search in PBEsol, and corrected for its size", "program": "VASP 6.6.1, with our DFT code for the band gap and the permittivities, and pydefect 0.10.1 for the correction", "known_error": "Only two deep acceptors' levels were checked, which were 0.06 and 0.13 eV deeper than measured; it binds localised holes less deeply than our study in r²SCAN, by up to 2 eV in the widest gaps."}, "notes": ["This Mg has no valence electron left to give once the defect's charge is −1, so at +1 the further holes are on the host's atoms. Only the nearest neighbours are listed, so longer bonds may be left out."], "caution": "Some of these results are doubtful; see the notes after them.", "structure": {"cell": {"a": 3.86, "b": 11.578, "c": 5.509}, "sites": [["Ga", "1a", 0, 0, 0], ["Ga", "2g", 0, 0.3365, 0.0084], ["Ga", "2h", 0.5, 0.1632, 0.4969], ["P", "1c", 0.5, 0, 0.7516], ["P", "2g", 0, 0.1667, 0.2493], ["Se", "1b", 0, 0.5, 0.2591], ["Se", "2h", 0.5, 0.3412, 0.7306]], "relaxed_in": "r²SCAN", "starting_structure": "a calculated one, made by putting other elements into a structure from the Materials Project or the Crystallography Open Database and relaxing it with the learned potential PET-OMat"}, "values": {"host_band_gap_eV": 1.59, "stable_charges": [1, 0, -1], "further_charges_may_be_stable": true, "transition_levels": [{"charges": "+1/0", "above_valence_band_eV": 0.17, "below_conduction_band_eV": 1.42}, {"charges": "0/-1", "above_valence_band_eV": 0.42, "below_conduction_band_eV": 1.17}]}, "ground_state": {"method": "r²SCAN", "program": "our DFT code", "energy_above_hull_meV_per_atom": 6, "magnetic_order": "none"}, "notes_on_the_results": {"notes": ["Charges from +1 to −1 were calculated, in a supercell of 55 atoms whose images lie 9.5 Å apart. There, at one mean-value k-point, away from Γ, VASP relaxed eleven defect structures with PBEsol, and then, with r²SCAN, the best at each charge that the defect held. A relaxation stops, often at its first step in the second functional, once it is predicted to gain under 4 meV more in the first or 8 meV in the second, and that gain is counted. One that runs out of steps may have up to 50 meV left. The size correction (after Kumagai and Oba) uses a static permittivity of 10.4 to 11.9 by axis. Of three sites it is on the one that is lowest at a charge of −1, by 0.27 and 0.47 eV in PBEsol. Its other charges were started only there, and on another site its levels may differ.", "VASP then ran HSE06 on four of the defect's structures and on the perfect cell, with the atoms held. Those are the states that were stable in r²SCAN or might become so, and the hybrid hasn't tested any other charge. The valence-band top is the perfect cell's highest level, moved by r²SCAN's step from its k-point to the true top, and the gap of 1.6 eV is HSE06's by our DFT code.", "As the Fermi level rises through the gap, the defect's charge goes from +1 to 0, then −1. (+1/0) lies 0.17 eV above the valence-band top and 1.42 eV below the conduction-band bottom. (0/−1) lies 0.42 eV above the valence-band top and 1.17 eV below the conduction-band bottom.", "Counting from the valence-band top, the study from r²SCAN's energies, in the same gap, has (0/−1) at 0.54 eV. That study's energy at a charge of 0 isn't plain r²SCAN's, whose self-interaction tends to spread a carrier. The trapped hole's energy is taken from its orbital, as calculated in the same structure without that carrier.", "At a charge of −1, it has 3 Se at 2.45 to 2.57 Å and 1 P at 2.53 Å, where Ga had 3 Se at 2.34 to 2.46 Å and 1 P at 2.37 Å. At a charge of 0, with one unpaired electron and 73% of the atoms' spin on two Se, it has 1 P at 2.51 Å and 3 Se at 2.51 to 2.55 Å, where Ga had 3 Se at 2.34 to 2.46 Å and 1 P at 2.37 Å. At a charge of +1, it has 1 P at 2.51 Å and 3 Se at 2.54 to 2.62 Å, where Ga had 3 Se at 2.34 to 2.46 Å and 1 P at 2.37 Å, and 2 Se atoms have moved 0.6 to 0.8 Å off their sites, and two Se have formed a bond of 2.48 Å.", "With self-interaction taken out, the study in r²SCAN traps a hole 0.54 eV from the valence-band top, at a charge of 0. Methods can differ by half an eV or more on such a carrier, even on one structure.", "No starting structure put a second hole into the first one's distortion, so a state with two may lie lower than any here, which would deepen its level or add one.", "The remaining notes are on the crystal's structure and ground state.", "At its size, the gap in r²SCAN is typically 20 to 40% too narrow, by our tests, and can be under half the real one."]}, "run_times": {"this_property": ["Our DFT code, r²SCAN single point (11 atoms, 32 k-points): 10 s on 4 vCPUs (AMD EPYC).", "Our DFT code, HSE06 single point with band energies (11 atoms, 64 k-points, bands at 4 k-points): 1.8 min on 16 vCPUs (AMD EPYC).", "Our DFT code, r²SCAN single point with band energies (11 atoms, 72 k-points, bands at 4 k-points): 13 s on 4 vCPUs (AMD EPYC).", "Our DFT code, r²SCAN DFPT Γ-point phonons, permittivity and Born charges with their ground state (11 atoms, 100 k-points, 384-point k-mesh for the density and further k-points of its own for the field's response): 87 s on 16 vCPUs (AMD EPYC).", "pydefect, finite-size charge corrections, 15 runs: 2 to 4 s each on 4 vCPUs (AMD EPYC), summing to 35 s.", "Its runs, timed or not, include those on the perfect crystal, and the semilocal search for the defect's structures."]}}